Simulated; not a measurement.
{"formula": "InGa7N8", "space_group": "Cm", "property": "point defect", "of": {"defect": "Ga vacancy", "site": ["Ga", "2a", 0.0865, 0, 0.6668]}, "method": {"name": "HSE06 supercell at one k-point, with the atoms held where r²SCAN left them after a search in PBEsol, and corrected for its size", "program": "VASP 6.6.1, with our DFT code for the band gap and the permittivities, and pydefect 0.10.1 for the correction", "known_error": "This sort of defect wasn't checked systematically, but donors' levels deeper than 0.1 eV were 0.3 eV from measured ones on average, and anion vacancies' 0.5 eV; it binds localised holes less deeply than our study in r²SCAN, by up to 2 eV in the widest gaps."}, "notes": ["At a charge of −1 or above, the vacancy's holes can bond the anions around it in many ways. So further starting structures brought those anions together, or moved one towards the empty site. The most promising new structures, if any, were also relaxed in r²SCAN, and count where it finds them clearly lower. A still lower one isn't ruled out.", "The remaining notes are on the crystal's structure and ground state.", "The gap in r²SCAN is typically 20 to 30% too narrow, by our tests."], "caution": "Some of these results are doubtful; see the notes after them.", "values": {"host_band_gap_eV": 2.69, "stable_charges": null, "transition_levels": [{"charges": "+3/+2", "above_valence_band_eV": 0.8, "below_conduction_band_eV": 1.89}, {"charges": "+2/+1", "above_valence_band_eV": null, "below_conduction_band_eV": null}, {"charges": "+1/-1", "above_valence_band_eV": null, "below_conduction_band_eV": null}, {"charges": "-1/-2", "above_valence_band_eV": 1.54, "below_conduction_band_eV": 1.15}, {"charges": "-2/-3", "above_valence_band_eV": 2.09, "below_conduction_band_eV": 0.6}]}, "structure": {"cell": {"a": 10.509, "b": 6.455, "c": 7.669, "beta": 133.15}, "sites": [["In", "2a", 0, 0, 0], ["Ga", "2a", 0.0865, 0, 0.6668], ["Ga", "2a", 0.501, 0, 0.0054], ["Ga", "2a", 0.578, 0, 0.6665], ["Ga", "4b", 0.2498, 0.2524, 0.5026], ["Ga", "4b", 0.3363, 0.2496, 0.1729], ["N", "2a", 0.2018, 0, 0.0009], ["N", "2a", 0.2747, 0, 0.6686], ["N", "2a", 0.69, 0, 0.0039], ["N", "2a", 0.7544, 0, 0.6489], ["N", "4b", 0.0246, 0.2636, 0.1807], ["N", "4b", 0.4376, 0.2522, 0.5038]], "relaxed_in": "r²SCAN", "starting_structure": "an ordered model of a disordered alloy, made by putting other elements into a structure from the Materials Project or the Crystallography Open Database and relaxing it with the learned potential PET-OMat"}, "ground_state": {"method": "r²SCAN", "program": "our DFT code", "energy_above_hull_meV_per_atom": 30, "magnetic_order": "none"}, "notes_on_the_results": {"notes": ["Charges from +3 to −3 were calculated, in a supercell of 64 atoms whose images lie 10.0 Å apart. There, at one mean-value k-point, away from Γ, VASP relaxed 52 defect structures with PBEsol, and then, with r²SCAN, the best at each charge that the defect held. A relaxation stops, often at its first step in the second functional, once it is predicted to gain under 4 meV more in the first or 8 meV in the second, and that gain is counted. One that runs out of steps may have up to 50 meV left. The size correction (after Kumagai and Oba) uses a static permittivity of 10.0 to 11.0 by axis. Of three sites it is on the one that is lowest at a charge of −3, by 0.07 and 0.33 eV in PBEsol. Its other charges were started only there, and on another site its levels may differ. Of the five sites that Ga has, only three were calculated.", "VASP then ran HSE06 on eight of the defect's structures and on the perfect cell, with the atoms held. Those are the states that were stable in r²SCAN or might become so, and the hybrid hasn't tested any other charge. The valence-band top is the perfect cell's highest level, moved by r²SCAN's step from its k-point to the true top, and the gap of 2.7 eV is HSE06's by our DFT code.", "A hybrid can put a charge's structures and spins in another order than r²SCAN does, and tends to favour bonds between anions. So any other one that r²SCAN had relaxed was to be repeated too, if by r²SCAN's differences of energy it would come within 0.2 eV of being stable in HSE06, or within 0.8 eV where it has more such bonds than r²SCAN's choice. That added one run, at a charge of +1, but that changes none of the stable states.", "The level (+3/+2) lies 0.80 eV above the valence-band top and 1.89 eV below the conduction-band bottom. (−1/−2) lies 1.54 eV above the valence-band top and 1.15 eV below the conduction-band bottom. (−2/−3) lies 2.09 eV above the valence-band top and 0.60 eV below the conduction-band bottom.", "At a charge of −3, its 4 nearest N (at first 1.95 to 1.97 Å away) move about 0.2 Å outwards. At a charge of −2, with one unpaired electron and 72% of the atoms' spin on one N, its 4 nearest N (at first 1.95 to 1.97 Å away) move about 0.2 Å outwards. At a charge of −1, with two unpaired electrons and 70% of the atoms' spin on three N, its 4 nearest N (at first 1.95 to 1.97 Å away) move about 0.2 Å outwards. At a charge of +1, one N atom nearby moves 2.1 Å, into the empty site, and then has 2 N at 1.41 Å. At a charge of +2, with one unpaired electron and 51% of the atoms' spin on one N, one N atom nearby moves 2.4 Å, into the empty site, and then has 3 N at 1.46 Å.", "At a charge of +1, HSE06 leaves a force of 1.6 eV/Å, net of any in the perfect cell, on an atom, so that state might gain up to some tenths of an eV by relaxing. With self-interaction taken out, the study in r²SCAN traps a hole 2.16 eV from the valence-band top, at a charge of −2. Methods can differ by half an eV or more on such a carrier, even on one structure.", "Each charge's spin was chosen at a k-point that splits degenerate levels, and in PBEsol unless another came close there, so a higher one may be the true one. At a charge of +2 it has in effect become N on Ga's site beside a vacancy of N. No barrier to that change was calculated, so a plain vacancy may persist, with other levels. Only the nearest neighbours are listed, so longer bonds may be left out.", "The study in r²SCAN has these doubts, which the hybrid hasn't tested. A separate search, for the crystal's neutral vacancies, which our DFT code relaxed from a learned potential's guesses, found this defect lower at a charge of 0, though perhaps on another site. So a stable charge or a level may be missing or wrong here.", "The charge +2 is stable by only 0.07 eV, which is within this method's error, so it may not be stable at all. HSE06 often makes so wide a gap too narrow, by a few tenths of an eV or, in the widest, by over 2 eV, so levels may lie further from one edge or both than is given, and one just inside the true gap may be missed.", "Separate calculations, on this crystal or similar ones, suggest that, at a charge of 0, the vacancy may have a lower structure than this search found, in which an atom of another element has left its own site for the empty one. So the values that this is estimated to change most aren't given, and others may be off by some tenths of an eV. The other values and notes are for the structures that were found, which may persist behind a barrier that wasn't calculated.", "At some charges this defect may have a lower structure than the one that is described here, on this site or another. So the values that this is likeliest to change aren't given, and the others are for the structures that were found."]}, "run_times": {"this_property": ["Our DFT code, r²SCAN single point (16 atoms, 45 k-points): 10 s on 4 vCPUs (AMD EPYC).", "Our DFT code, HSE06 single point (16 atoms, 45 k-points): 62 s on 16 vCPUs (AMD EPYC).", "Our DFT code, r²SCAN single point with band energies (16 atoms, 100 k-points, bands at 4 k-points): 15 s on 4 vCPUs (AMD EPYC).", "Our DFT code, r²SCAN DFPT Γ-point phonons, permittivity and Born charges with their ground state (16 atoms, 96 k-points, 336-point k-mesh for the density and further k-points of its own for the field's response): 2.1 min on 16 vCPUs (AMD EPYC).", "pydefect, finite-size charge corrections, 65 runs: 2 to 4 s each on 4 vCPUs, summing to 2.5 min.", "Its runs, timed or not, include those on the perfect crystal, and the semilocal search for the defect's structures."]}}